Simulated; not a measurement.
{"formula": "HfPd3", "space_group": "P6_3/mmc", "property": "relaxed structure and ground state", "method": {"name": "B3LYP", "program": "dft", "in_general": "The crystal is relaxed with density functional theory in a plane-wave PAW code, using B3LYP, a hybrid functional that was fitted to molecules, with a fifth of exact exchange, with spin. DFT starts from a learned potential's guess (PET-MAD or PET-OMat) where that lies near the starting structure, and from the starting structure too where the guess goes far. A few collinear magnetic orders are tried wherever a moment survives, and the relaxation keeps the starting symmetry unless such an order lowers it. All this is at 0 K, for perfectly ordered crystals, without zero-point energy, spin–orbit coupling, a Hubbard U or long-range dispersion forces. Here r²SCAN relaxes each crystal first and searches its magnetic orders. B3LYP then relaxes it again on a coarser k-mesh, and its energy is corrected to the usual mesh by the change that r²SCAN shows between the two. In HSE06, where we tested it, that leaves an error of about 2 meV per atom in an insulator, and up to 20 in a metal. Where both functionals give a crystal no moments and a gap of over 0.15 eV, and r²SCAN shows that the coarser mesh displaces its structure, that is corrected in the same way."}, "notes": ["B3LYP began from r²SCAN's result, and ran on a coarser k-mesh. Its energy is corrected to the usual mesh by the change that r²SCAN shows between the two, which in a metal leaves it uncertain by 5 to 20 meV per atom."], "values": {"volume_Å3_per_atom": 16.5, "density_g_per_cm3": 12.52, "formation_energy_eV_per_atom": -0.978, "band_gap_eV": 0.0, "magnetic_order": "none"}, "structure": {"cell": {"a": 5.704, "c": 9.373}, "sites": [["Hf", "2a", 0, 0, 0], ["Hf", "2c", "1/3", "2/3", 0.25], ["Pd", "6g", 0.5, 0, 0], ["Pd", "6h", 0.8316, 0.6632, 0.25]], "relaxed_in": "B3LYP", "starting_structure": "a measured one from the Crystallography Open Database", "before_relaxation": {"space_group": "P6_3/mmc", "cell": {"a": 5.595, "c": 9.192}, "sites": [["Hf", "2a", 0, 0, 0], ["Hf", "2c", "1/3", "2/3", 0.25], ["Pd", "6g", 0.5, 0, 0], ["Pd", "6h", 0.833, 0.666, 0.25]]}}, "measured": ["Measured at an unlisted temperature: a = 5.595 Å and c = 9.192 Å (Transactions of the Metallurgical Society of AIME 215, 976, 1959; COD 1523506). The relaxed volume is 6.0% larger. In the measured cell, the relaxed fractional coordinates put every atom within 0.02 Å of its measured place."], "notes_on_the_results": {"notes": ["Relaxed HfPd₃: space group P6_3/mmc, 16 atoms in the primitive cell, 16.50 Å³ per atom, 12.52 g/cm³", "Neighbours: Hf1 has 12 Pd (6 at 2.85 and 6 at 2.87 Å) [cuboctahedron]. Hf2 has 12 Pd (6 at 2.85 and 6 at 2.86 Å) [anticuboctahedron]. Pd1 has 4 Hf (2 at 2.85 and 2 at 2.86 Å) and 8 Pd (4 at 2.85 and 4 at 2.86 Å) [cuboctahedron]. Pd2 has 8 Pd (2 at 2.82, 4 at 2.86 and 2 at 2.88 Å) and 4 Hf (2 at 2.85 and 2 at 2.87 Å) [anticuboctahedron].", "Formation energy: −0.978 eV per atom, from hcp Hf (space group P6_3/mmc) and fcc Pd (space group Fm-3m, ferromagnetic in the lowest state that our search found in B3LYP, unlike the real metal).", "Magnetism: no moments. No lower state with moments came from a search in r²SCAN, or from a start with high spins in B3LYP.", "r²SCAN had relaxed the crystal to 15.78 Å³ per atom.", "Band gap (B3LYP): none, so it is a metal."]}, "run_times": {"this_calculation": ["r²SCAN single point, 7 runs (16 atoms): from 12 s (196 k-points, light settings) to 42 s (486 k-points) on 4 vCPUs, summing to 2.9 min.", "r²SCAN relaxation (16 atoms, 196 k-points, 5 steps): 11 s on 16 vCPUs (AMD EPYC).", "B3LYP single point, 3 runs (16 atoms, 75 k-points): from 50 s to 5.0 min (spin-polarised) on 32 vCPUs, summing to 8.1 min.", "B3LYP relaxation (16 atoms, 75 k-points, 6 steps): 5.1 min on 32 vCPUs (Intel Xeon).", "Together these used 7.3 vCPU-hours."]}}